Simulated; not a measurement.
{"formula": "K2ZnSb(SH)S3", "space_group": "P-1", "property": "point defect", "of": {"defect": "Zn vacancy"}, "method": {"name": "r²SCAN supercell at one k-point, searched from several starting structures in PBEsol, corrected for its size, and set against HSE06's band edges", "program": "VASP 6.6.1, with our DFT code for the band edges and the permittivity, and pydefect 0.10.1 for the correction"}, "notes": ["Charges from +4 to −4 were calculated, in a supercell of 54 atoms whose images lie 10.6 Å apart. There, at one mean-value k-point, away from Γ, VASP relaxed 59 defect structures with PBEsol, and then, with r²SCAN, the best at each charge that the defect held. A relaxation stops, often at its first step in the second functional, once it is predicted to gain under 4 meV more in the first or 8 meV in the second, and that gain is counted. One that runs out of steps may have up to 50 meV left. The size correction (after Kumagai and Oba) uses a static permittivity of 6.4 to 9.7 by axis.", "The band edges are HSE06's, by our DFT code, 3.7 eV apart. Aligned by the mean electrostatic potential, HSE06's valence-band top lies 0.36 eV below r²SCAN's, and its conduction-band bottom 0.20 eV above r²SCAN's, whose gap is 3.13 eV with the supercell's settings. These values leave out spin–orbit coupling, which narrows the ground state's gap by 0.03 eV. Unless it is said below, a deep level stays put while those edges move, so its depth changes by that edge's shift.", "Only the nearest neighbours are listed, so longer bonds may be left out.", "The remaining notes are on the crystal's structure and ground state.", "The gap in r²SCAN is typically 20 to 30% too narrow, by our tests."], "caution": "Some of these results are doubtful; see the notes after them.", "structure": {"cell": {"a": 7.101, "b": 7.383, "c": 8.703, "alpha": 78.2, "beta": 89.04, "gamma": 86.51}, "sites": [["K", "2i", 0.205, 0.154, 0.0563], ["K", "2i", 0.268, 0.8866, 0.5828], ["Zn", "2i", 0.2617, 0.6241, 0.2147], ["Sb", "2i", 0.2523, 0.395, 0.6188], ["H", "2i", 0.4009, 0.6319, 0.9069], ["S", "2i", 0.0062, 0.8049, 0.2948], ["S", "2i", 0.2192, 0.6129, 0.9501], ["S", "2i", 0.3041, 0.3216, 0.3589], ["S", "2i", 0.4956, 0.1804, 0.7573]], "relaxed_in": "r²SCAN", "starting_structure": "a calculated one from the Open Quantum Materials Database"}, "values": {"stable_charges": null, "transition_levels": null, "formation_energy_with_fermi_level_at_valence_band_top_eV": null, "formation_energy_with_fermi_level_in_mid_gap_eV": null}, "ground_state": {"method": "r²SCAN", "program": "our DFT code", "energy_above_hull_meV_per_atom": 0, "magnetic_order": "none"}, "notes_on_the_results": {"notes": ["The defect's levels aren't settled, since at a charge of +4 the whole cell rearranged. Started from the same rearrangement, the perfect supercell gains nothing that matters in PBEsol, so the rearrangement is the defect's own, and reaches too far for this cell.", "The study goes on without counting those runs of the defect, so none of the numbers below is settled. As the Fermi level rises through the gap, the defect's charge goes from +2 to 0, then −2, then −4. (+2/0) lies 0.95 eV above the valence-band top and 2.75 eV below the conduction-band bottom. It takes more than one electron at once (negative U), and there the charge +1 lies 0.16 eV higher. (0/−2) lies 1.75 eV above the valence-band top and 1.94 eV below the conduction-band bottom. It takes more than one electron at once (negative U), and there the charge −1 lies 0.30 eV higher. (−2/−4) isn't settled: at a charge of −3, the search for a trapped hole found only one that has at most a quarter of its orbital on any one atom, and whose depth this method can't give. Such a carrier can still be a small polaron that one atom shares with its neighbours. By r²SCAN or r²SCAN+rVV10, with the self-interaction taken out, most that we examined had over two thirds of their orbital on seven atoms. Whatever that state's energy, the charges −2 and −4 cross 3.51 eV above the valence-band top and 0.18 eV below the conduction-band bottom. The charge of −2 may not be stable at all, since the state at a charge of −3 may lie lower.", "At a charge of −2, its 4 nearest S (at first 2.33 to 2.37 Å away) move by 0.1 to 0.6 Å outwards, and its nearest H (at first 2.83 Å away) moves about 0.15 Å inwards. At a charge of 0, one H atom nearby moves 2.5 Å, into the empty site, and then has 1 S at 1.43 Å, and two S have formed a bond of 2.05 Å. At a charge of −4, its 4 nearest S (at first 2.33 to 2.37 Å away) move by 0.1 to 0.7 Å outwards, and its nearest H (at first 2.83 Å away) moves by under 0.05 Å on average, and two Sb have formed a bond of 2.98 Å. At a charge of +2, one H atom nearby moves 2.9 Å, into the empty site, and then has 1 S at 1.37 Å, and 5 atoms have between them formed 1 H–S bond of 1.37 Å and 2 S–S bonds of 2.04 to 2.09 Å.", "Formation energy, not settled: 0.92 eV with the Fermi level in mid-gap (−0.77 eV at the valence-band top and −3.13 eV at the conduction-band bottom), with a chemical potential, counted from the element at 0 K, of −1.96 eV for Zn, in equilibrium with elemental S, solid ZnS from the Materials Project, solid KSbS₂ from the Materials Project and solid K₃SbS₄ from the Materials Project. By these energies the crystal can't form from H₂ at 1000 K and 1 bar (−0.71 eV for H), so the growth that needs the least of that gas is taken, whether or not it is the best. Under the conditions that favour it least, it costs 0.40 eV more. Where the energy is below zero, the defect would form until it had moved the Fermi level.", "At a charge of −1 the defect can capture a hole from the valence-band top, which frees 2.05 eV. Its luminescence isn't settled, since with the atoms held the charge of 0 didn't stay on the defect, so these numbers are only for information. The atoms then rearrange, by 17.4 amu^½ Å in mass-weighted distance, and give 1.46 eV to phonons, so the emission peaks at 0.59 eV. Of that relaxation, 0.15 eV is the correction for the cell's size, mostly for the ions' polarisation beyond it. The motion and its forces are only those within the cell. An atom moves by 1.5 Å or more, so that distance is too long if a like site lies nearer. By the forces that set off that motion, the phonons' mean energy is 10 meV, and so the Huang–Rhys factor is 151. That makes the band 0.28 eV wide at half its height in the cold, and 0.65 eV at 300 K. The two states' parabolas cross 0.06 eV up, which is the classical barrier to capture without light. Any error in HSE06's gap passes into these energies. This capture is at the level (0/−1), 2.05 eV above the valence-band top and 1.64 eV below the conduction-band bottom. That isn't among the levels above, since the state at a charge of −1 misses being stable by 0.30 eV where it comes nearest. In that state, with one unpaired electron and 80% of the atoms' spin on two S and one Sb, its 4 nearest S (at first 2.33 to 2.37 Å away) move by 0.1 to 0.8 Å outwards, and its nearest H (at first 2.83 Å away) moves about 0.15 Å outwards, and one S and one Sb have formed a bond of 2.76 Å.", "At a charge of +4 and −4 at least one starting structure didn't settle, or rearranged the whole cell, and is left out. At the higher charges, the vacancy's holes can bond the anions around it in many ways. So further starting structures brought those anions together, or moved one towards the empty site. The most promising new structures, if any, were also relaxed in r²SCAN, and count where it finds them clearly lower. A still lower one isn't ruled out.", "These further numbers aren't settled. A state at a charge of −3 isn't counted, since a carrier might trap itself more deeply. Another state at a charge of +4 isn't counted, since the whole cell rearranged. If they are counted, then by r²SCAN's own states, at +4, +3, +2, +1, 0, −1, −2, −3 and −4, the metastable (−3/−4) lies 0.37 eV below the conduction-band bottom, and the uncounted state at a charge of +4 misses being stable by 0.46 eV. At a charge of −3 the search for a trapped hole found one that is bound by 3.29 eV, but only 22% of it lies on its leading atom."], "on_the_method": {"known_error": "This sort of defect wasn't checked systematically, but donors' levels deeper than 0.1 eV were 0.4 eV from measured ones on average, and anion vacancies' 0.6 eV; formation energies were 0.5 eV off for Schottky and Frenkel pairs, nearly all in halides, and a like calculation of neutral oxygen vacancies was 0.8 eV off."}}, "run_times": {"this_property": ["Our DFT code, r²SCAN single point (18 atoms, 24 k-points): 14 s on 4 vCPUs (AMD EPYC).", "Our DFT code, HSE06 single point with band energies (18 atoms, 18 k-points, bands at 5 k-points): 3.5 min on 16 vCPUs (AMD EPYC).", "Our DFT code, r²SCAN single point with band energies (18 atoms, 48 k-points, bands at 4 k-points): 6 s on 16 vCPUs (AMD EPYC).", "Our DFT code, r²SCAN DFPT Γ-point phonons, permittivity and Born charges with their ground state (18 atoms, 24 k-points, further k-points of its own for the field's response): 75 s on 16 vCPUs (AMD EPYC).", "pydefect, finite-size charge corrections, 84 runs: 2 to 4 s each on 4 vCPUs, summing to 3.4 min.", "Its runs, timed or not, include those on the perfect crystal, and any on an element, but not those behind its hull of competing phases."]}}